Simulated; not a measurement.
{"step": "CH2C(CH2)O* → CH2C(CH)O* + H*", "face": "Ru(10-15)", "about": "Part of a network of reactions for the thermal atomic layer deposition of Ru on itself. The slab was cut from the crystal at rev-vdW-DF2's lattice (a = 2.711, c = 4.276 Å), and is 7.2 Å thick, with its lowest 50% of atoms held. It has narrow (0001) terraces, between steps of both close-packed sorts. In rev-vdW-DF2's tests of this slab with Cl, CO and an adatom, a finer k-mesh than the energies' moved an energy of adsorption by up to 0.01 eV (0.6%), a wider cell (where the site was the same) by 0.01 eV (0.6%), and more held layers by 0.13 eV (7.0%), where the percentages are of those energies' mean size.", "method": "Plane-wave PAW DFT in our DFT code. rev-vdW-DF2 made the structures and vibrations, from starts that learned potentials proposed, and r²SCAN+rVV10, optB88-vdW and RPBE are single points on those structures. optB88-vdW is close kin to rev-vdW-DF2, so their agreement shows little, and RPBE has no dispersion, so it binds large fragments too weakly. A star marks what is adsorbed. Each fragment is alone in its cell on a clean face, where a film that grows is crowded and rough. Energies are electronic, with no zero-point energy unless they say so. The slab is Ru80, with its lowest 40 atoms held, in a cell of 1.35 nm² by 22.5 Å, with a dipole correction. Its k-mesh is 2×2 shifted for structures and 3×3 for energies, which are extrapolated from a Gaussian smearing of 0.2 eV. Each energy had a search for lower electronic states. rev-vdW-DF2's also tested for a magnet, and the other methods have spin only where it found one. Wavenumbers are with the slab held still, so by the reduced mass the stretch of a bond to one of its atoms is too low, by up to about half where that atom is much the lighter. Reactants and products are each at their lowest found, and apart, from runs that aren't among those timed here. Atoms count as bonded within 1.22 times the sum of their covalent radii plus 0.1 Å, and hollows of different stacking aren't told apart.", "search": "The learned potential PET-MAD began 18 scans and 40 guesses with the bonds half made, and refined the lowest, which it also tried at 24 other places. Another learned potential climbed from 32 copies of the lowest tops. DFT tried 2 of the lowest paths, and a lower one may exist. Moves between sites and conformers are taken to be faster than the step. One calculator jumped between all these structures, which is the likely cause of any warning on its trajectory's energy.", "known_errors": ["Against 15 barriers of small molecules on Ru, Rh, Ir and NiAl, derived from measurements (three are those of functionals that match molecular beams, one of them RPBE), the mean absolute error was 0.41 eV (46% of the mean size) in rev-vdW-DF2, 0.50 (55%) in r²SCAN+rVV10, 0.35 (39%) in optB88-vdW and 0.16 (18%) in RPBE. On average rev-vdW-DF2 put the 7 from the gas 0.56 eV (77%) too low, the 5 splittings on the surface 0.29 eV (31%) too low and the 3 recombinations 0.28 eV (22%) too high. In rev-vdW-DF2, 29 differences between them of over 0.2 eV (0.87 on average) were 58% off, and 86% had the right sign. So rev-vdW-DF2 missed our pass mark (0.2 eV and 25%, with differences under 50% off and 85% right in sign). RPBE met it. Trends between faces are barely tested. No measured case had a halogen, a precursor or a large ligand, or was on Mo or a silicide.", "A random 162 steps were searched again on PET-MAD alone, about three times as hard and from another seed. In rev-vdW-DF2 its top was over 0.1 eV lower (about 14% of a typical barrier) in 24, and that much higher in 11. Only 10 of the lower ones were converged saddles that lead to the products, and those were at most 0.5 eV lower.", "As a test of the program alone, VASP made r²SCAN+rVV10 single points on the same structures for 1099 steps of smaller fragments without spin. Its barriers differed from our DFT code's by a mean 0.004 eV (0.6% of their mean size), and by at most 0.03."], "outcome": "The top is a saddle that was converged on DFT's forces, with a negative curvature along its mode. DFT relaxations from its two sides gave the structures before and after it. Those could stop at 0.05 eV/Å, so either may be a shelf and no true minimum.", "top_above_the_reactants_eV": {"rev-vdW-DF2": 0.63, "r²SCAN+rVV10": 0.57, "optB88-vdW": 0.75, "RPBE": 1.0, "range": "0.43 eV, 58% of their mean size (0.18 eV without RPBE)"}, "reaction_energy_eV": {"rev-vdW-DF2": -0.16, "r²SCAN+rVV10": -0.25, "optB88-vdW": 0.02, "RPBE": 0.07, "range": "0.32 eV, 256% of their mean size (0.27 eV without RPBE)", "signs": "differ, but only by RPBE's"}, "rates": {"about": "By transition-state theory, at kT/h over the highest in free energy of the top and the two sides, with no tunnelling, diffusion or count of equivalent paths. Where two fragments meet, a constant is per site, and is to be multiplied by both coverages. The adsorbate's atoms vibrate harmonically on a rigid slab, with imaginary modes and those under 50 cm⁻¹ raised to that, which understates the entropy of what is loosely bound.", "°C": [200, 300, 400], "forward": {"rev-vdW-DF2_zero_point_change_to_the_top_eV": -0.17, "rev-vdW-DF2_prefactor_over_the_top_at_300_°C_per_s": "5.7e+12", "log10_rate_constant_per_s": {"rev-vdW-DF2": [7.8, 8.7, 9.4], "r²SCAN+rVV10": [8.5, 9.3, 9.8], "optB88-vdW": [6.5, 7.6, 8.4], "RPBE": [3.9, 5.5, 6.6], "range": [4.6, 3.8, 3.2], "range_without_RPBE": [2.0, 1.7, 1.4]}}, "backward": {"rev-vdW-DF2_zero_point_change_to_the_top_eV": 0.06, "rev-vdW-DF2_prefactor_over_the_top_at_300_°C_per_s": "7.8e+12", "log10_rate_constant_per_s": {"rev-vdW-DF2": [3.8, 5.4, 6.5], "r²SCAN+rVV10": [3.5, 5.2, 6.3], "optB88-vdW": [4.4, 5.9, 7.0], "RPBE": [2.4, 4.2, 5.5], "range": [2.0, 1.7, 1.5], "range_without_RPBE": [0.9, 0.7, 0.7]}}}, "in_rev-vdW-DF2": {"apart": {"CH2C(CH2)O*": "C to 1 Ru (×2); O to 1 Ru", "CH2C(CH)O*": "C to 3 Ru; H to 1 Ru; C to 2 Ru; C to 1 Ru; O to 1 Ru", "H*": "H to 2 Ru"}, "along_the_path": {"before": {"eV_against_the_top_on_the_structures_mesh": -0.26, "parting_C1–H2_Å": 1.16, "bonded": "C to 2 Ru; H to 1 Ru; C to 1 Ru (×2); O to 2 Ru"}, "top": {"eV_against_the_top_on_the_structures_mesh": 0.0, "parting_C1–H2_Å": 1.58, "bonded": "C to 2 Ru; H to 1 Ru; C to 1 Ru; O to 2 Ru"}, "after": {"eV_against_the_top_on_the_structures_mesh": -0.6, "parting_C1–H2_Å": 2.77, "bonded": "C to 3 Ru; H to 3 Ru; C to 1 Ru; O to 2 Ru"}}, "at_the_top": {"bonds_to_the_slab_Å": {"C1–Ru(s)": [2.08, 2.2], "H2–Ru(s)": [1.67], "C5–Ru(s)": [2.14], "O8–Ru(s)": [2.1, 2.26]}, "own_bonds_Å": {"C1–H3": 1.11, "C1–C4": 1.44, "C4–C5": 1.44, "C5–H6": 1.1, "C5–H7": 1.1, "C4–O8": 1.35}, "bader_charge_e": -0.9, "bader_charges_e": {"C1": -0.31, "H2": -0.03, "H3": 0.03, "C4": 0.55, "C5": -0.17, "H6": 0.05, "H7": 0.04, "O8": -1.05}, "work_function_eV": {"clean": 4.87, "with_it": 4.6}, "d_band_centre_of_the_bonded_atoms_when_clean_eV": -1.45, "largest_move_of_a_slab_atom_Å": 0.14, "wavenumbers_cm-1": "850i 128 189 256 321 346 404 447 520 588 639 642 843 873 889 971 1114 1248 1286 1399 1793 2859 2984 3063", "structure_Å": "C1 0.00 0.00 0.57; H2 -1.27 0.84 0.99; H3 -0.16 -0.89 1.21; C4 1.15 0.76 1.00; C5 2.24 0.18 1.74; H6 2.81 0.88 2.37; H7 2.04 -0.79 2.20; O8 1.16 2.08 0.72; Ru(s) 0.90 -0.30 -1.41; Ru(s) -1.48 0.79 -0.67; Ru(s) 3.32 -0.03 -0.09; Ru(s) 0.62 2.43 -1.44; Ru(s) 2.98 2.67 -0.15"}}, "run_times": ["a search for a fragment's poses with the learned potential PET-MAD (88 atoms): 736 s on 16 vCPUs (Intel Xeon).", "a search for a step's saddles with the learned potential PET-MAD (88 atoms): 401 s on 16 vCPUs (AMD EPYC).", "rev-vdW-DF2 search for a saddle and its ends in our DFT code, with the learned potential PET-MAD choosing the steps (88 atoms): 618 s on 16 vCPUs (AMD EPYC).", "rev-vdW-DF2 relaxation of a slab in our DFT code (80 atoms): 45 s on 16 vCPUs (AMD EPYC).", "rev-vdW-DF2 single point on a slab in our DFT code, with a search for lower electronic states, 3 runs (80 to 88 atoms): 29 to 1,541 s each on 16 vCPUs (AMD EPYC, Intel Xeon).", "r²SCAN+rVV10 single point on a slab in our DFT code, with a search for lower electronic states, 2 runs (80 to 88 atoms): 156 to 254 s each on 16 vCPUs (AMD EPYC).", "optB88-vdW single point on a slab in our DFT code, with a search for lower electronic states, 2 runs (80 to 88 atoms): 54 to 67 s each on 16 vCPUs (AMD EPYC).", "RPBE single point on a slab in our DFT code, with a search for lower electronic states, 2 runs (80 to 88 atoms): 37 to 50 s each on 16 vCPUs (AMD EPYC).", "searches for saddles and their ends with a learned potential, and not DFT (88 atoms): 32 s on one shared H100.", "rev-vdW-DF2 force constants of an adsorbate by finite differences in our DFT code, 2 runs (88 atoms): 801 to 1,392 s each on 16 vCPUs (AMD EPYC, Intel Xeon)."]}